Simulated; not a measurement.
{"what": "Modifying a surface, as before an etch: added O, on a rearranged form of bare C54-TiSi₂(001)", "coverage": "6 O atoms in the cell, which is 3.8 per nm², or 3/4 for each (1×1) cell of the unreconstructed face", "series": "The coverage changes, through 1, 6, 8, 12, 18, 24 and 36 in the cell.", "method": "Plane-wave PAW DFT in our DFT code, with a smooth cutoff centred on 570 eV, a Γ-centred 3×3 mesh, a dipole correction, and Gaussian smearing of 0.2 eV, extrapolated to zero. Slabs and gases were relaxed in r²SCAN+rVV10. RPBE and rev-vdW-DF2 are single points on the r²SCAN+rVV10 structures and lattice, and of those only rev-vdW-DF2 has dispersion. The cell keeps the untreated lattice, so a modified layer can be strained. Energies have no zero-point, thermal or spin–orbit terms, and none is a barrier. Each slab's energy had a search for lower electronic states, spin-polarised ones included. Each gas is the lowest of a few shapes, in each functional's own lowest spin, which needn't be the measured ground state.", "starting_surface": "Ti₃₂Si₆₄, over 156.7 Å². The slab was cut from the bulk crystal, with 4 atomic layers. The lowest 2 are held at the bulk's places. This four-layer slab takes a slight (2×1) distortion, which is calculated and not a measured one. All that, and any count in its name, describes the surface as it was first made. A further search with nothing added, on learned potentials and then in DFT, found a rearranged form, which is the start here. Its energy against the first, in eV a cell, is -1.05 in r²SCAN+rVV10, -0.67 in RPBE and -0.69 in rev-vdW-DF2. Back bonds broken: 12 Si–Ti and 5 Si–Si. New ones: 1 Ti–Ti, 6 Si–Si and 7 Si–Ti. Atoms other than H, N, O, S and halogens that lie over 1.2 Å from the first places that they best match: 5 Si (up to 3.8 Å; 1 lifted, by up to 1.5) and 2 Ti (up to 3.9 Å). Its top, from which heights count, lies 1.5 Å above the first form's. A real surface needn't have this form.", "search": "Basin hopping with short anneals, on the learned potentials PET-MAD-XS and PET-MAD-S (1.6), which have no spin, tried 5,349 structures, with the added atoms on the surface, in its bonds and beneath it. From the lowest, 200 more were tried on another learned potential. The lowest from a search that began on the surface as it was first made was a start and a candidate too. The lowest structures at a neighbouring coverage (after a further search) and with other added elements were also tried here, first on a learned potential. The surface's own atoms could move, but none was added or lost. A structure didn't count if a molecule had come off, if two like added atoms had bonded, if one lay among the held atoms, or if it stood over 6 Å above the starting top. DFT calculated 21 of them and relaxed 4, with PET-MAD-S choosing the optimiser's steps. DFT ranked them without spin, apart from the few that had a search for lower states, and then tried 19 of the others again with spin. The lowest in this cell needn't be the real surface's form, nor one that it can reach.", "known_errors": "This surface's values haven't been checked against measurements. On elemental metals, r²SCAN+rVV10 overbound 14 measured adatoms by a mean 12% of their bonds (0.41 eV), and RPBE erred by 5%. Against nine measured enthalpies of reactions among main-group gases, the bare electronic energies were off by a mean 2% (0.16 eV) in r²SCAN+rVV10, 8% in RPBE, 5% in rev-vdW-DF2 and 2% in HSE06. Against four of tungsten's fluorides, which also lack spin–orbit coupling, r²SCAN+rVV10 overbound by a mean 7% (0.9 eV). Removal energies haven't been checked against measurements, and aren't etch rates. They can jump by several eV between coverages, with how well the hole heals. Of about 1,600 whose remaining atoms another calculation also reached, a fifth were over 10% lower with the rest in its lowest known form. RPBE's removal energies can be far below the others'. In one test each on Si, TiN and HfO₂, relaxing the slabs in RPBE at its own volume raised them by 1, 5 and 19% (up to 0.65 eV), which closed under a fifth of that difference. A second search, twice as hard and from another seed, ended over 0.05 eV a cell above or below the first in 3 of 78 plain overlayers, and in 33 of 76 rebuilt layers. Those 33 differed by a median 3% of the mean reaction energy (0.04 eV), and four by over 10%. On the same structures and one k-point, VASP differed from our DFT code by a mean 0.7% in both 173 reaction energies (0.01 eV) and 100 removal energies (0.03 eV). Lower structures can still have been missed. A rebuilt layer's shift of levels depends on the structure that its search ended in, which all the methods share. In 76 such layers a second search moved it by a mean 22% (0.24 eV) in r²SCAN+rVV10, and by up to 2 eV, with a change of sign. It moved 78 plain overlayers' shifts by a mean 4%, and seven of those by 0.05 to 0.5 eV.", "lowest_structure_in_r²SCAN+rVV10": "Back bonds broken in the cell: 10. Added atoms that lie beneath a neighbour: 0. Atoms other than H, N, O, S and halogens that lie over 1.2 Å from the starting places that they best match: 1 Si (up to 2.0 Å). New bonds among the surface's own atoms: 3 Si–Si.", "reaction_energies_eV (negative is downhill)": [{"reaction": "1/2 O₂(g) → O(surface)", "mean_from_the_starting_surface": {"r²SCAN+rVV10": -4.25, "RPBE": -3.53, "rev-vdW-DF2": -4.08}, "methods_on_its_sign": "they agree", "mean_from_1_to_6_in_the_cell": {"r²SCAN+rVV10": -4.18, "RPBE": -3.48, "rev-vdW-DF2": -4.01}}, {"reaction": "O(g) → O(surface)", "mean_from_the_starting_surface": {"r²SCAN+rVV10": -7.08, "RPBE": -6.43, "rev-vdW-DF2": -7.16}, "methods_on_its_sign": "they agree"}, {"reaction": "H₂O(g) → O(surface) + H₂(g)", "mean_from_the_starting_surface": {"r²SCAN+rVV10": -1.76, "RPBE": -1.17, "rev-vdW-DF2": -1.65}, "methods_on_its_sign": "they agree"}], "taking_off_an_atom": {"about": "The energy to take one atom of the surface into the gas, alone or with ligands from within 5 Å. PET-MAD-S ranked up to 12 unlike atoms that have enough within that reach, mostly with only their own and the nearest others, and DFT relaxed what the easiest of those left behind. That had no further search, so each value is an upper bound on its reaction's energy in this cell. A lone atom was taken from a modified site. Bonds and moves are net changes, since a like atom can drop into the hole. Only these products were tried.", "from_this_surface": [{"leaves_as": "Ti(g)", "its_unpaired_electrons_in_r²SCAN+rVV10": 4, "energy_eV": {"r²SCAN+rVV10": 7.3, "RPBE": 6.88, "rev-vdW-DF2": 7.55}, "methods_on_the_sign": "they agree", "bonds_cut": {"Ti–Ti": 1, "Si–Ti": 6, "Ti–O": 1}, "atoms_tried": 5, "largest_move_of_the_rest_Å": 0.41}, {"leaves_as": "TiO₂(g)", "its_unpaired_electrons_in_r²SCAN+rVV10": 0, "energy_eV": {"r²SCAN+rVV10": 7.27, "RPBE": 5.03, "rev-vdW-DF2": 6.57}, "methods_on_the_sign": "they agree", "bonds_cut": {"Ti–Ti": 1, "Si–Ti": 6, "Si–O": 3, "Ti–O": 3}, "net_bonds_gained_by_the_rest": {"Si–Si": 1, "Si–Ti": -1}, "its_ligands": "It had 1 of its 2 ligands, and took 1 from other atoms.", "atoms_tried": 5, "largest_move_of_the_rest_Å": 0.4}, {"leaves_as": "SiO(g)", "its_unpaired_electrons_in_r²SCAN+rVV10": 0, "energy_eV": {"r²SCAN+rVV10": 4.17, "RPBE": 2.63, "rev-vdW-DF2": 3.49}, "methods_on_the_sign": "they agree", "bonds_cut": {"Si–Ti": 2, "Si–Si": 2, "Si–O": 3}, "net_bonds_gained_by_the_rest": {"Si–Ti": 3}, "its_ligands": "It had 1 of its 1 ligand already.", "atoms_tried": 12, "largest_move_of_the_rest_Å": 0.98}], "from_the_starting_surface": [{"leaves_as": "Ti(g)", "its_unpaired_electrons_in_r²SCAN+rVV10": 4, "energy_eV": {"r²SCAN+rVV10": 6.74, "RPBE": 6.46, "rev-vdW-DF2": 7.1}, "methods_on_the_sign": "they agree", "bonds_cut": {"Ti–Ti": 1, "Si–Ti": 6}, "atoms_tried": 8, "largest_move_of_the_rest_Å": 0.59}]}, "the_modified_layer": {"about": "All in r²SCAN+rVV10, as means over each group. For the surface's own atoms, two numbers are the values before and after the modification. Bonds are judged by distance. A back bond joins two of the starting surface's atoms, other than H and terminal groups, and counts as broken once it's 25% longer or another atom has gone into it. ICOHP (more negative for a stronger covalent bond, and not a bond energy) and the bond order ICOBI come from our DFT code's own, still provisional projection, and compare only between bonds of the same elements. Bader's charges are left out where their basins are in doubt. Löwdin's depend on the projection, and show only trends.", "added_atoms": [{"atoms": "2 O, bonded to 1 Si and 2 Ti", "height_over_those_Å": 0.73, "Bader_charge_e": -1.5, "Löwdin_charge_e": -0.76, "O–Ti": {"length_Å": 2.07, "range_Å": [2.03, 2.11], "ICOHP_eV": -3.09, "ICOBI": 0.45}, "O–Si": {"length_Å": 1.699, "range_Å": [1.67, 1.73], "ICOHP_eV": -7.79, "ICOBI": 0.7}}, {"atoms": "1 O, bonded to 1 Si and 1 Ti", "height_over_those_Å": 0.77, "Bader_charge_e": -1.48, "Löwdin_charge_e": -0.75, "O–Ti": {"length_Å": 1.901, "ICOHP_eV": -4.8, "ICOBI": 0.7}, "O–Si": {"length_Å": 1.61, "ICOHP_eV": -9.57, "ICOBI": 0.85}}, {"atoms": "1 O, bonded to 2 Si", "height_over_those_Å": 0.77, "Bader_charge_e": -1.66, "Löwdin_charge_e": -0.78, "O–Si": {"length_Å": 1.655, "ICOHP_eV": -8.24, "ICOBI": 0.72}}, {"atoms": "1 O, bonded to 2 Si and 1 Ti", "height_over_those_Å": 0.83, "Bader_charge_e": -1.67, "Löwdin_charge_e": -0.75, "O–Si": {"length_Å": 1.717, "range_Å": [1.68, 1.75], "ICOHP_eV": -7.05, "ICOBI": 0.63}, "O–Ti": {"length_Å": 2.218, "ICOHP_eV": -2.0, "ICOBI": 0.29}}, {"atoms": "1 O, bonded to 2 Si and 2 Ti", "height_over_those_Å": 0.67, "Bader_charge_e": -1.63, "Löwdin_charge_e": -0.73, "O–Ti": {"length_Å": 2.172, "range_Å": [2.08, 2.26], "ICOHP_eV": -1.99, "ICOBI": 0.28}, "O–Si": {"length_Å": 1.786, "range_Å": [1.76, 1.81], "ICOHP_eV": -5.97, "ICOBI": 0.51}}], "lowest_and_highest_added_atom_over_the_starting_top_Å": [-1.45, -0.49], "mean_distance_to_the_nearest_like_added_atom_Å": {"O": 2.63}, "the_surface's_atoms": [{"atoms": "3 Si, bonded to 1 O of the added atoms", "rise_Å": -0.06, "Bader_charge_e": [-0.59, 0.23], "change_of_Löwdin_charge_e": 0.54, "back_bonds_an_atom": {"before": 5.0, "kept": 4.0, "broken": 1.0, "new": {"Ti": 1.0, "Si": 0.3}}, "kept_back_bonds": {"to": "Si, Ti", "length_Å": [2.56, 2.516], "ICOHP_eV": [-2.86, -2.92], "ICOBI": [0.48, 0.444]}}, {"atoms": "2 Si, bonded to 3 O of the added atoms", "rise_Å": 0.37, "Bader_charge_e": [-0.55, 2.33], "change_of_Löwdin_charge_e": 1.5, "back_bonds_an_atom": {"before": 6.0, "kept": 2.5, "broken": 3.5}, "kept_back_bonds": {"to": "Si, Ti", "length_Å": [2.56, 2.611], "ICOHP_eV": [-3.24, -2.48], "ICOBI": [0.52, 0.335]}}, {"atoms": "5 Ti, bonded to 1 O of the added atoms", "rise_Å": 0.0, "Bader_charge_e": [1.24, 1.35], "change_of_Löwdin_charge_e": 0.09, "back_bonds_an_atom": {"before": 7.8, "kept": 7.2, "broken": 0.6, "new": {"Si": 0.2, "Ti": 0.2}}, "kept_back_bonds": {"to": "Si, Ti", "length_Å": [2.661, 2.672], "ICOHP_eV": [-1.73, -1.66], "ICOBI": [0.363, 0.346]}}, {"atoms": "1 Ti, bonded to 3 O of the added atoms", "rise_Å": 0.11, "Bader_charge_e": [1.17, 1.61], "change_of_Löwdin_charge_e": 0.35, "back_bonds_an_atom": {"before": 7.0, "kept": 5.0, "broken": 2.0, "new": {"Ti": 1.0}}, "kept_back_bonds": {"to": "Si, Ti", "length_Å": [2.6, 2.686], "ICOHP_eV": [-2.05, -1.65], "ICOBI": [0.479, 0.369]}}], "broken_back_bonds_in_the_cell": 10}, "levels_eV": {"work_function_before_and_after": {"r²SCAN+rVV10": [4.5, 4.54], "RPBE": [4.3, 4.34], "rev-vdW-DF2": [4.58, 4.64]}, "its_change": {"r²SCAN+rVV10": 0.04, "RPBE": 0.04, "rev-vdW-DF2": 0.06}}, "other_structures": {"others_that_r²SCAN+rVV10_relaxed_to_within_0.01_to_0.2_eV_a_cell": 0, "some_with_other_sites_or_bonds (which needn't be the next lowest)": [{"r²SCAN+rVV10_energy_above_this_one_eV_a_cell": 2.29, "added_atoms": "3 O bonded to 1 Si and 1 Ti; 3 O bonded to 1 Si and 2 Ti. Broken bonds of the surface's own: 2."}]}, "structure": {"about": "Relaxed in r²SCAN+rVV10, in Cartesian Å, and without its 48 deepest atoms.", "cell": [[12.547, 0.0, 0.0], [-1.763, 12.492, 0.0], [0.0, 0.0, 26.0]], "added": ["O 0.13 2.50 9.48", "O 11.09 4.63 9.40", "O 1.20 5.01 9.32", "O 10.13 12.20 9.25", "O 8.12 0.08 9.08", "O 10.47 1.64 8.52"], "others": ["Si 4.17 10.20 10.00", "Si 7.89 9.77 9.22", "Si 7.54 4.09 9.20", "Si -0.07 4.02 8.84", "Si 12.22 1.20 8.58", "Si 8.79 7.85 8.48", "Ti 5.76 8.63 8.46", "Si 6.77 6.16 8.45", "Ti 8.22 12.11 8.43", "Ti 10.35 10.27 8.43", "Si 3.02 8.97 8.43", "Ti 2.50 11.60 8.43", "Ti 9.66 5.41 8.42", "Si 4.13 6.53 8.41", "Ti 5.11 4.03 8.39", "Ti 6.97 1.66 8.39", "Si 5.32 11.39 8.35", "Si 0.57 9.53 8.35", "Si 11.32 7.75 8.33", "Ti 1.34 6.99 8.32", "Si 2.59 4.71 8.30", "Si 4.38 1.65 8.26", "Si 9.23 2.84 8.12", "Si 2.17 0.66 8.06", "Si 0.06 3.64 6.46", "Ti 8.08 9.40 6.38", "Ti 2.80 3.03 6.37", "Ti 7.21 4.64 6.36", "Ti 0.01 10.99 6.32", "Si 9.82 11.49 6.31", "Si 5.40 9.93 6.30", "Si 6.37 7.30 6.29", "Si 0.76 1.22 6.29", "Si 2.79 10.33 6.29", "Si 8.93 6.80 6.28", "Ti 10.74 1.54 6.28", "Ti -0.86 6.27 6.28", "Si 10.74 8.87 6.28", "Si 5.51 2.60 6.28", "Si 4.52 5.23 6.27", "Si 10.01 4.13 6.26", "Si 0.90 8.37 6.26", "Ti 6.19 0.02 6.25", "Si 1.81 5.69 6.25", "Ti 3.63 7.79 6.23", "Si 7.16 11.98 6.19", "Si 8.08 1.98 6.19", "Si 3.63 0.38 6.17"]}, "run_times": ["r²SCAN+rVV10 relaxation of the starting surface in our DFT code, with other functionals' single points, 2 runs (96 atoms): 1,681 to 2,673 s each on 16 vCPUs (AMD EPYC, Intel Xeon).", "r²SCAN+rVV10 relaxations of a gas in our DFT code, with other functionals' single points, 7 runs (1 to 3 atoms): 29 to 800 s each on 8 vCPUs (AMD EPYC).", "r²SCAN+rVV10 relaxations with the treatment undone, in our DFT code (96 atoms): 203 s on 32 vCPUs (AMD EPYC).", "r²SCAN+rVV10 relaxations of the surfaces that products leave behind, in our DFT code, with other functionals' single points, 2 runs (95 to 101 atoms): 4,772 to 9,794 s each on 32 vCPUs (Intel Xeon).", "basin hopping on the learned potentials PET-MAD-XS and PET-MAD-S (1.6), 4 runs (102 atoms): 886 to 1,483 s each on 16 vCPUs (AMD EPYC, Intel Xeon).", "random changes to structures, with no calculation: 7 s on 4 vCPUs (AMD EPYC).", "relaxations with a learned potential, and not DFT, 2 runs (102 atoms): 2 to 29 s each on one shared H100.", "r²SCAN+rVV10 relaxations of a coverage's candidates in our DFT code, with other functionals' single points, 2 runs (102 atoms): 6,773 to 9,195 s each on 32 vCPUs (AMD EPYC 9755, Intel Xeon)."]}